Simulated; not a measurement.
{"formula": "Ni", "space_group": "P6_3/mmc", "property": "vacancy", "of": {"defect": "Ni vacancy", "charge": 0}, "method": {"name": "r²SCAN supercell, relaxed in a fixed cell", "program": "dft", "known_error": "In 25 pure metals the vacancy's energy was 0.3 eV from the measured one on average and up to 1.1 eV off; no alloy or metallic compound was checked, and of magnetic compounds only two oxides, whose O vacancies were 0.3 and 0.9 eV too high."}, "notes": ["It is in a ferromagnetic supercell of 64 atoms that repeats every 9.5 Å.", "The remaining notes are on the crystal's structure and ground state.", "A real form can lie above another if it is made at high pressure or temperature. DFT can also misrank two forms, as r²SCAN puts rutile above anatase, and hcp Co above bcc.", "r²SCAN can give a metal moments that are too large, or that the real one lacks, and can choose the wrong order."], "structure": {"cell": {"a": 2.446, "c": 4.071}, "sites": [["Ni", "2c", "1/3", "2/3", 0.25]], "relaxed_in": "r²SCAN", "starting_structure": "a calculated one from the Materials Project"}, "values": {"formation_energy_with_its_atom_put_in_its_element_eV": 1.36, "the_same_with_no_atom_moved_eV": 1.43, "formation_energy_with_its_atom_put_in_this_form_of_it_eV": 1.41, "element_as": "ferromagnetic fcc Ni (space group Fm-3m)", "change_of_net_moment_muB": -0.3}, "measured": ["Measured on Ni (Fm-3m): vacancy formation energy 1.54 eV (two-state trapping model analysis, positron lifetime).", "Measured on Ni (Fm-3m): vacancy formation energy 1.6 eV (monovacancy formation enthalpy, quenching)."], "ground_state": {"method": "r²SCAN", "program": "dft", "energy_above_hull_meV_per_atom": 47, "magnetic_order": "ferromagnetic"}, "notes_on_the_results": {"notes": ["Relaxing moves the nearest atoms: 12 Ni by 0.03 Å inwards on average.", "A learned potential (PET-OMat) gave DFT its first guess, and found no other low minimum by pushing the atoms around this vacancy.", "The remaining notes are on the crystal's structure and ground state.", "The crystal lies 47 meV per atom above another structure of this formula, a measured one (COD 9013024) in space group Fm-3m."]}, "run_times": {"this_property": ["The learned potential PET-OMat, relaxations of a supercell with a vacancy (63 atoms, 1 defect position): 21 s on 16 vCPUs (Intel Xeon).", "r²SCAN relaxation in a fixed cell, 2 runs (3×3×3 k-mesh, spin-polarised, 4 steps): 3.2 min (63 atoms) and 5.0 min (64 atoms) on 16 vCPUs (AMD EPYC).", "r²SCAN single point, 2 runs (2 atoms, spin-polarised): 10 s (864 k-points) and 46 s (6,912 k-points) on 4 vCPUs (AMD EPYC).", "r²SCAN single point (63 atoms, 3×3×3 k-mesh, spin-polarised): 3.2 min on 16 vCPUs (AMD EPYC).", "r²SCAN single point (63 atoms, 6×6×6 k-mesh, spin-polarised): 10 min on 32 vCPUs (AMD EPYC).", "Together these used 8.6 vCPU-hours.", "Its runs, timed or not, include those on the perfect crystal, but not any shared ones behind its element's energy."]}}